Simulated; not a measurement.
{"formula": "Sc3HfZn2", "space_group": "P4/mmm", "property": "optical response and colour of a metal", "method": {"name": "r²SCAN", "program": "dft", "known_error": "In our tests on 21 metals, its reflectance near 633 nm missed the measured one by 4 percentage points in the median, but by 19 to 28 in copper, TiN and AuAl₂, and in an earlier test by 38 in VN."}, "notes": ["The spectrum is that of independent particles, without local fields or spin–orbit coupling. The free electrons' damping isn't calculated, but taken as 0.1 eV. The transitions between bands are smeared by 0.1 eV, and their lifetimes, which would smooth peaks and dips, are left out.", "A reflectance is a flat surface's at normal incidence, and the colour is that of its mirror reflection in daylight. They and ε are means over polarisations. The film is free-standing and has that mean ε, and the sunlight is AM1.5G. The sphere is far smaller than the wavelength, and a value for a range is a mean over photon energy.", "The lowest plasmon is taken as the first energy at which ε₁ rises through zero with an ε₂ under 2, or under 5 if that zero is sharp. The strongest peak of energy loss can lie far higher. Over 8 eV ε₁ often grazes zero, so the plasmon can be many eV wide, and another zero could have counted. Its energy hasn't been tested against measurement."], "values": {"unscreened_plasma_energy_of_free_electrons_eV": 3.38, "least_unscreened_plasma_energy_over_polarisations_eV": 2.16, "polarisation_of_plasmon_and_onset": "across c", "lowest_plasmon_eV": 14.19, "interband_onset_eV": null, "reflectance_percent": {"450 nm": 45, "550 nm": 47, "633 nm": 49, "650 nm": 49}, "permittivity_at_633_nm": {"ε1": -0.33, "ε2": 15}, "interband_ε2": {"0.5 eV": 61, "0.75 eV": 30, "1 eV": 24, "1.25 eV": 21, "1.5 eV": 18, "2 eV": 14, "3 eV": 11, "5 eV": 5.9}, "plasmonic_quality_−ε1/ε2_at_633_nm": 0.02, "colour_CIELAB": {"L*": 74, "a*": 0, "b*": 2, "C*": 2}, "sunlight_absorbed_by_an_opaque_piece_percent": 45, "daylight_through_a_10_nm_film_percent": 32, "width_of_hyperbolic_range_eV": 0.0, "absorption_of_a_small_sphere_in_water_um2_per_um3": {"400 to 700 nm": 19, "700 to 1350 nm": 7.6}, "mean_interband_ε2_from_800_to_2500_nm": 28}, "structure": {"cell": {"a": 3.241, "c": 11.495}, "sites": [["Sc", "1a", 0, 0, 0], ["Sc", "2g", 0, 0, 0.3056], ["Hf", "1d", 0.5, 0.5, 0.5], ["Zn", "2h", 0.5, 0.5, 0.1497]], "relaxed_in": "r²SCAN", "starting_structure": "a calculated one from the Alexandria database"}, "ground_state": {"method": "r²SCAN", "program": "dft", "energy_above_hull_meV_per_atom": 44, "magnetic_order": "none"}, "notes_on_the_results": {"notes": ["The free electrons' plasma energy is 3.38 eV (3.8 across c and 2.2 along c). The plasmon is given for light polarised across c, where the crystal conducts best. That polarisation's ε₁ first rises through zero at 1.75 eV, but with an ε₂ of 14 that is too damped to count as a plasmon. The lowest zero that is sharp, or has little loss, is the plasmon at 14.19 eV.", "Up to 8 eV, the mean ε₂ of the transitions between bands has a local peak of 5.0 at 7.6 eV. For light polarised across c, the ε₂ of the transitions between bands is already over 1 at 0.3 eV, the lowest energy that is looked at, so no onset is given. A clear window, in which it stays under 1 just above the plasmon, is looked for only where the plasmon lies under 5 eV.", "At 633 nm, by axis, ε is 1.8 + 14i across c and −4.5 + 16i along c. Depending on the polarisation, it reflects 46% across c and 56% along c, a contrast of 11 points by the unrounded values.", "The absorption of a small sphere of it in water has no strong, clear peak between 0.5 and 5 eV, but rises to 86 μm² per μm³ by 5 eV. The sphere's plasmon needs ε₁ near −3.5 and a small ε₂.", "From 1.75 eV to 2.71 eV, ε₁ is negative for one polarisation and positive for another, and that is the widest of several such stretches. But to count as hyperbolic it has to be larger in size than ε₂ in both, and no such range is 0.05 eV wide. Within that stretch it comes nearest at 2.32 eV, where ε is 2.6 + 14i across c and −2.4 + 12i along c."]}, "run_times": {"this_property": ["r²SCAN single point with independent-particle optics (6 atoms, 484 k-points, 242-point k-mesh for the optics, 99 bands, k·p interpolation between the k-points): 62 s on 4 vCPUs (AMD EPYC)."]}}